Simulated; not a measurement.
{"formula": "Cu2ZnSnS4", "space_group": "Pmn2_1", "property": "point defect", "of": {"defect": "Cu vacancy"}, "method": {"name": "r²SCAN supercell at one k-point, searched from several starting structures in PBEsol, corrected for its size, and set against HSE06's band edges", "program": "VASP 6.6.1, with our DFT code for the band edges and the permittivity, and pydefect 0.10.1 for the correction", "known_error": "This sort of defect wasn't checked systematically, but donors' levels deeper than 0.1 eV were 0.4 eV from measured ones on average, and anion vacancies' 0.6 eV; formation energies were 0.5 eV off for Schottky and Frenkel pairs, nearly all in halides, and a like calculation of neutral oxygen vacancies was 0.8 eV off."}, "notes": ["The remaining notes are on the crystal's structure and ground state.", "A real form can lie above another if it is made at high pressure or temperature. DFT can also misrank two forms, as r²SCAN puts rutile above anatase, and hcp Co above bcc.", "r²SCAN puts Cu's and Ag's filled d levels too high, so such a compound's gap is typically 0.6 to 1.1 eV too narrow, and can close."], "caution": "Some of these results are doubtful; see the notes after them.", "structure": {"cell": {"a": 7.607, "b": 6.615, "c": 6.304}, "sites": [["Cu", "4b", 0.2508, 0.1683, 0], ["Zn", "2a", 0, 0.3341, 0.4953], ["Sn", "2a", 0, 0.664, 0.9957], ["S", "2a", 0, 0.3177, 0.867], ["S", "2a", 0, 0.671, 0.383], ["S", "4b", 0.2432, 0.1554, 0.3628]], "relaxed_in": "r²SCAN", "starting_structure": "a calculated one from the Materials Project"}, "values": {"host_band_gap_eV": 1.22, "stable_charges": [0, -1], "transition_levels": [{"charges": "0/-1", "above_valence_band_eV": 0.07, "below_conduction_band_eV": 1.15, "kind": "shallow acceptor"}], "formation_energy_with_fermi_level_at_valence_band_top_eV": {"0": 0.99, "-1": 1.06}, "formation_energy_with_fermi_level_in_mid_gap_eV": 0.45, "growth_for_these_energies": {"favours_the_defect": "most", "chemical_potentials_from_elements_at_0_K_eV": {"Cu": -0.33}, "in_equilibrium_with": ["the phases into which the crystal would decompose, in its place", "solid ZnS from the Materials Project", "solid Cu₃SnS₄ from Alexandria", "solid Sn₂S₃ from the Materials Project"]}, "opposite_growth": {"chemical_potentials_from_elements_at_0_K_eV": {"Cu": 0.0}, "in_equilibrium_with": ["the phases into which the crystal would decompose, in its place", "elemental Cu"], "adds_to_formation_energy_eV": 0.33}}, "ground_state": {"method": "r²SCAN", "program": "our DFT code", "energy_above_hull_meV_per_atom": 10, "magnetic_order": "none"}, "notes_on_the_results": {"notes": ["Charges from +1 to −1 were calculated, in a supercell of 64 atoms whose images lie 11.9 Å apart. There, at one mean-value k-point, away from Γ, VASP relaxed six defect structures with PBEsol, and then, with r²SCAN, the best at each charge that the defect held. A relaxation stops, often at its first step in the second functional, once it is predicted to gain under 4 meV more in the first or 8 meV in the second, and that gain is counted. One that runs out of steps may have up to 50 meV left. The size correction (after Kumagai and Oba) uses a static permittivity of 9.9 to 11.2 by axis, from our DFT code's perturbation theory with r²SCAN. That functional gives this crystal a direct gap of only 0.39 eV, so the permittivity is a rough one, from a coarse k-mesh that avoids the points of high symmetry.", "Aligned by the mean electrostatic potential, HSE06's valence-band top lies 0.68 eV below r²SCAN's, and its conduction-band bottom 0.13 eV above r²SCAN's, whose gap is 0.41 eV with the supercell's settings. These values leave out spin–orbit coupling, which hardly changes the ground state's gap. Unless it is said below, a deep level stays put while those edges move, so its depth changes by that edge's shift.", "The level (0/−1) is shallow: no deeper state of its hole was found by a search that began in PBEsol, and a hydrogen-like model with a calculated band mass of 0.57 free-electron masses binds it by roughly 0.07 eV.", "At a charge of −1, its 4 nearest S (at first 2.30 Å away) move by under 0.05 Å on average.", "These energies put the crystal 10 meV per atom above its competing phases of other formulas, which is within the functional's error, so it is taken as level with them, which narrows the chemical potentials' range or fixes them.", "With the Fermi level less than 0.16 eV below the conduction-band bottom its energy is below zero, so it would form until it had pushed the Fermi level back.", "The remaining notes are on the crystal's structure and ground state.", "Another structure of this formula, a measured one (COD 4328658) in space group I-4, lies 8 meV per atom below the crystal."]}, "run_times": {"this_property": ["Our DFT code, r²SCAN single point (16 atoms, 36 k-points): 27 s on 4 vCPUs (Intel Xeon).", "Our DFT code, HSE06 single point (16 atoms, 54 k-points): 2.9 min on 16 vCPUs (AMD EPYC).", "Our DFT code, r²SCAN single point with band energies (16 atoms, 64 k-points, bands at 4 k-points): 48 s on 4 vCPUs (Intel Xeon).", "Our DFT code, r²SCAN DFPT permittivity and Born charges with their ground state (16 atoms, 36 k-points): 5.3 min on 16 vCPUs (AMD EPYC).", "Our DFT code, r²SCAN DFPT Γ-point phonons with their ground state (16 atoms, 36 k-points): 75 min on 16 vCPUs (AMD EPYC).", "pydefect, finite-size charge corrections, 5 runs: 2 s each on 4 vCPUs (AMD EPYC), summing to 10 s.", "Its runs, timed or not, include those on the perfect crystal, and any on an element, but not those behind its hull of competing phases."]}}